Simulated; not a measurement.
{"formula": "V4O7", "space_group": "P-1", "property": "a calculation that gave no result", "of": {"calculation": "a swap", "settings": {"elements": "electronegative"}}, "method": {"name": "a swap, for the crystal as relaxed in r²SCAN+U (U = 1 eV on V)", "program": "dft"}, "notes": ["Those differ slightly, which adds to the error of any difference between the runs, and can by itself fail a check.", "The remaining notes are on the crystal's structure and ground state.", "In our tests on oxides, the gap in r²SCAN with a U missed measured ones by 0.5 eV on average, and was about as often too wide as too narrow.", "r²SCAN+U can choose the wrong magnetic order, or give one to a crystal that really has none."], "caution": "The crystal's structure or ground state is in some doubt; see the notes after the results.", "structure": {"cell": {"a": 5.553, "b": 6.854, "c": 6.966, "alpha": 63.31, "beta": 71.54, "gamma": 76.48}, "sites": [["V", "2i", 0.193, 0.0972, 0.2565], ["V", "2i", 0.1868, 0.102, 0.7542], ["V", "2i", 0.2754, 0.632, 0.5925], ["V", "2i", 0.2776, 0.6259, 0.0894], ["O", "2i", 0.03, 0.1689, 0.0155], ["O", "2i", 0.0851, 0.4001, 0.2513], ["O", "2i", 0.1655, 0.7725, 0.3021], ["O", "2i", 0.201, 0.944, 0.5726], ["O", "2i", 0.3576, 0.3294, 0.593], ["O", "2i", 0.4041, 0.525, 0.8496], ["O", "2i", 0.4528, 0.8902, 0.8709]], "relaxed_in": "r²SCAN+U (U = 1 eV on V)", "starting_structure": "a measured one from the Crystallography Open Database"}, "ground_state": {"method": "r²SCAN+U", "program": "dft", "energy_above_hull_meV_per_atom": 0, "magnetic_order": "ferromagnetic"}, "notes_on_the_results": {"notes": ["It was stopped before it finished.", "The remaining notes are on the crystal's structure and ground state.", "Learned potentials relaxed some other structures of this formula and put them higher, and DFT didn't calculate them, so one may still be lower."]}, "run_times": {"this_calculation": ["The learned potential PET-OMat, relaxations of a supercell with an antisite pair (110 atoms, 41 defect positions): 4.3 min on 16 vCPUs (Intel Xeon).", "r²SCAN+U relaxation in a fixed cell, unfinished, 5 runs (110 atoms, 12 k-points, spin-polarised): 5.0 h each on 16 vCPUs (AMD EPYC), summing to 25 h.", "r²SCAN+U relaxation in a fixed cell, unfinished, 3 runs (110 atoms, 12 k-points, spin-polarised): 5.0 h each on 32 vCPUs (AMD EPYC), summing to 15 h.", "r²SCAN+U relaxation in a fixed cell, with its SCF unconverged, 13 runs (110 atoms, 12 k-points, spin-polarised): from 31 min to 2.4 h (14 steps) on 16 vCPUs (AMD EPYC), summing to 15 h.", "r²SCAN+U relaxation in a fixed cell, 3 runs (110 atoms, 12 k-points, spin-polarised): from 85 min (12 steps) to 4.1 h (28 steps) on 16 vCPUs (AMD EPYC), summing to 8.7 h.", "r²SCAN+U relaxation in a fixed cell, unconverged, 8 runs (110 atoms, 12 k-points, spin-polarised): from 49 min (61 steps) to 73 min (62 steps) on 16 vCPUs (AMD EPYC), summing to 8.6 h.", "r²SCAN+U single point, 2 runs (22 atoms, spin-polarised): 22 s (60 k-points) and 76 s (240 k-points) on 4 vCPUs.", "r²SCAN+U single point, 14 runs (110 atoms, 12 k-points, spin-polarised): 3.8 to 6.2 min each on 16 vCPUs (AMD EPYC), summing to 70 min.", "r²SCAN+U relaxation in a fixed cell, 15 runs (110 atoms, 12 k-points, spin-polarised): from 8.2 min (9 steps) to 41 min (49 steps) on 16 vCPUs (AMD EPYC), summing to 4.1 h.", "r²SCAN+U single point, 5 runs (110 atoms, 12 k-points, spin-polarised): 11 to 18 min each on 16 vCPUs (AMD EPYC), summing to 74 min.", "Together these used 1497 vCPU-hours."]}}